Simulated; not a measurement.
{"material": "amorphous SiO₂/largely crystalline HfO₂ with an oxide layer of 50% Dy and 50% Nb", "family": "dipole layers between amorphous silica and largely crystalline hafnia", "design": {"dopant": "Dy", "codopant": "Nb", "share": 50}, "added_cations_1e14_per_cm2": {"Dy": 3.63, "Nb": 3.63}, "method": "Learned potentials made this structure. NEP89 quenched the two films, and PET-MAD relaxed them, and then, with every mass set to 25 u, melted the middle of the stack at 5000 K, held it at 3200 K for 4.5 ps, cooled it to 1400 K in 9 ps and then to 100 K, and relaxed it. r²SCAN in our DFT code at 500 eV (PAW, Γ point, dipole correction) then relaxed it for up to 12 steps, towards 0.12 eV/Å. Atoms tagged 0 stayed where the potentials put them, and those tagged 2 moved as one body. The undoped stacks' and crystalline oxides' values were calculated beforehand in our DFT code, with the same PAW files. A threshold shift is the vacuum step of a blank, which is the same stack with a layer of HfO₂, less this stack's. The learned potential is poor for open 4f shells, so it melted Y in place of Dy, and only the DFT relaxation tells the two apart. There Dy is trivalent, with its 4f electrons held in the core, so their levels are left out of the gap.", "check_against_measurements": "This method missed its check: for six elements, differences between mean shifts were 0.32 V off, where 0.25 was allowed and predicting no change gives 0.44. That supports a large change's direction, and not its size. The other quantities are unchecked. Measured with Dy alone, in other stacks: about −0.25 V from a 1 nm cap, of which an unknown share reached the interface (Van Elshocht et al., Journal of Vacuum Science and Technology B 27, 209, 2009). No measured shift was compared for Nb.", "limits": "There is no silicon channel, gate metal or fixed charge, and the layer was put at the interface by hand. The potentials have no explicit long-range electrostatics. PET-MAD's energies favour large dipoles more than r²SCAN's do, so it probably exaggerates differences between layers. The slab's free faces can set its gap. The melt's height is fixed by an assumed volume for each oxide, which the added thickness mostly repeats.", "note": "This is one small glass. Its step scatters from glass to glass by 0.6 to 1.2 V, depending on the layer, so only the mean of many is a prediction. A state's shares are as our DFT code divides it among the atoms, and another division would give other shares.", "caution": "Some of these results are doubtful; see the notes after them.", "zero_of_the_shifts": "The blank only adds HfO₂ to HfO₂, which should shift nothing, yet its vacuum step lies 0.26 ± 0.05 V from that of the stack with no layer, for an unknown cause. So the zero of these shifts is unsure by about that much, and those from the blank were mostly more negative than the measured ones.", "threshold_shift_of_all_cells_V": {"mean": -0.308, "standard_error": 0.074, "cells": 126, "mean_from_the_stack_with_no_layer": -0.041}, "r2SCAN": {"vacuum_step_hafnia_less_silica_eV": -3.178, "slab_gap_eV": 2.785, "highest_filled_state_shares": {"O": 0.95, "Si": 0.03, "Hf": 0.0, "Dy": 0.02, "Nb": 0.0}, "lowest_empty_state_shares": {"O": 0.4, "Si": 0.0, "Hf": 0.59, "Dy": 0.0, "Nb": 0.0}, "threshold_shift_V": 2.088, "largest_force_left_eV_per_angstrom": 0.114, "dopants": {"Dy": {"effective_coordination_number": 5.09, "oxygen_bond_angstrom": 2.24, "share_of_its_oxygens_on_Si": 0.45, "share_of_its_oxygens_on_Hf": 0.4}, "Nb": {"effective_coordination_number": 4.02, "oxygen_bond_angstrom": 1.866, "share_of_its_oxygens_on_Si": 0.2, "share_of_its_oxygens_on_Hf": 0.33}}, "Si_O_Si_bridges": 43, "oxygens_on_one_Si": 11, "O_O_bonds": 0}, "structure_from_the_learned_potentials": {"cell_angstrom": [10.5, 10.5, 30.0], "elements": "O O O Si O O Si Si O O O O O O Si O O Si Si O O O Si O O Si Si Si Si O O O Si Si O O O O O O O O O Si O Si O O O O O O Si Si Si O Si O Si O Si O O Si O Si Si O O O O O O O Hf Hf O O O Hf O O O Hf O Hf Hf O O O O Hf O Hf O O Hf O Hf O Hf O O Hf O Hf O O O O O O Hf O O O O Hf Hf Hf O O O O O Hf O Hf O O O Hf Hf Hf O O Hf O Hf O O O O O Dy O Nb O Nb Nb O O O O O O Nb O O O O Dy O O Dy O O Dy", "tags": "010101000100110001111001111100000010100001110011001100111000000011110011212111122111122221111111211112222122122221112211222111121211211221221121111111111111111111111111", "positions_angstrom": [[1.491, 1.993, 9.018], [2.084, 4.291, 10.299], [9.067, 2.102, 5.512], [4.706, 9.039, 12.149], [9.126, 8.83, 7.67], [1.952, 5.634, 12.547], [10.117, 4.784, 8.394], [3.852, 3.66, 6.681], [1.049, 8.034, 7.736], [4.565, 8.587, 10.598], [8.272, 7.332, 5.669], [5.706, 0.946, 8.239], [7.109, 2.153, 9.938], [0.343, 10.131, 9.131], [5.2, 6.271, 7.296], [8.322, 10.027, 5.474], [3.523, 3.583, 8.241], [1.011, 0.789, 10.002], [5.329, 2.123, 14.105], [9.094, 3.479, 12.091], [8.636, 8.851, 11.916], [2.605, 4.09, 5.769], [10.39, 8.672, 8.672], [2.277, 0.289, 10.815], [9.385, 6.196, 11.964], [9.484, 1.905, 12.189], [7.574, 10.029, 11.619], [8.858, 4.824, 11.162], [1.323, 4.971, 6.143], [8.034, 4.657, 5.866], [4.728, 7.453, 6.29], [4.507, 6.543, 8.743], [7.152, 0.854, 8.99], [3.943, 8.838, 6.586], [2.601, 6.96, 10.299], [4.949, 4.838, 6.591], [9.943, 4.706, 9.962], [9.481, 3.463, 7.69], [6.614, 1.457, 5.793], [8.233, 0.871, 7.771], [0.058, 4.29, 5.404], [7.421, 10.097, 10.007], [2.271, 1.997, 12.734], [3.746, 7.797, 9.44], [1.112, 4.947, 7.771], [1.286, 8.006, 6.124], [10.336, 1.344, 10.987], [3.765, 2.246, 10.462], [4.82, 10.1, 6.159], [6.773, 6.34, 7.557], [7.336, 4.984, 10.835], [10.085, 7.779, 9.976], [9.26, 3.594, 6.073], [5.319, 1.043, 6.649], [2.678, 3.022, 9.491], [4.322, 5.083, 11.398], [3.335, 1.218, 11.807], [9.29, 6.03, 7.754], [9.034, 8.709, 6.045], [0.013, 8.662, 5.396], [8.076, 6.075, 6.673], [2.578, 8.879, 5.735], [1.52, 6.485, 5.646], [8.101, 0.973, 6.148], [6.24, 9.533, 12.352], [2.828, 5.504, 11.1], [9.706, 7.738, 11.531], [4.346, 7.828, 13.209], [3.565, 8.89, 8.165], [4.25, 2.17, 6.253], [3.795, 10.284, 12.57], [8.105, 0.942, 12.357], [6.919, 5.406, 23.898], [9.743, 4.327, 19.75], [4.207, 5.643, 23.998], [8.065, 5.722, 19.812], [6.578, 9.736, 17.607], [6.222, 0.941, 14.879], [7.342, 3.916, 20.75], [4.323, 1.74, 24.037], [8.231, 0.291, 24.04], [4.191, 8.639, 16.106], [5.177, 1.97, 18.351], [9.442, 8.647, 20.36], [2.677, 0.897, 20.399], [6.988, 7.333, 23.211], [1.424, 3.599, 22.428], [5.285, 7.356, 24.431], [0.004, 3.523, 24.017], [6.3, 0.279, 20.456], [1.889, 8.487, 18.247], [3.339, 2.49, 19.44], [10.059, 6.9, 19.792], [2.814, 9.323, 19.863], [8.382, 1.335, 21.587], [0.192, 5.214, 22.008], [9.581, 9.114, 23.833], [6.063, 5.821, 19.498], [6.503, 2.207, 19.765], [0.554, 10.018, 20.592], [9.898, 1.254, 19.951], [8.047, 8.091, 24.604], [8.334, 6.216, 22.067], [9.197, 5.143, 23.591], [5.714, 1.99, 22.604], [8.13, 1.982, 14.73], [2.737, 2.15, 22.956], [4.917, 5.43, 22.183], [4.177, 10.045, 18.672], [2.352, 5.056, 23.435], [3.001, 0.032, 24.197], [8.506, 9.047, 22.122], [6.409, 3.912, 22.449], [10.015, 5.98, 14.61], [3.206, 9.391, 21.901], [2.045, 3.788, 20.513], [10.28, 6.803, 24.077], [4.196, 8.97, 23.667], [8.564, 9.51, 17.044], [5.952, 9.111, 19.368], [4.654, 3.69, 24.512], [5.515, 0.051, 24.157], [8.042, 3.33, 23.496], [4.045, 2.176, 15.095], [4.387, 7.882, 19.925], [0.989, 5.408, 19.675], [8.618, 0.622, 15.989], [9.408, 1.835, 23.374], [0.099, 9.272, 16.328], [0.229, 0.385, 23.985], [3.682, 5.632, 15.891], [9.51, 3.527, 17.833], [6.851, 0.15, 22.532], [4.28, 5.869, 20.151], [8.375, 7.72, 16.459], [2.9, 7.383, 23.893], [1.71, 0.254, 22.464], [7.617, 7.924, 19.754], [1.316, 6.861, 22.686], [5.821, 8.804, 22.264], [0.342, 1.885, 21.809], [2.167, 6.727, 20.841], [0.858, 8.83, 22.8], [6.142, 6.622, 15.104], [1.778, 1.907, 14.684], [9.994, 1.788, 13.745], [4.45, 7.179, 15.006], [8.215, 5.167, 17.888], [0.906, 6.66, 13.707], [1.85, 8.963, 16.441], [0.36, 2.121, 18.532], [2.998, 5.348, 18.698], [2.85, 2.881, 17.5], [2.468, 0.174, 16.083], [0.438, 8.073, 12.575], [0.682, 4.948, 17.662], [2.407, 4.53, 16.791], [8.268, 2.164, 18.824], [4.884, 1.958, 12.546], [1.517, 3.968, 15.308], [2.003, 7.533, 15.021], [8.089, 5.794, 15.745], [9.134, 10.05, 18.974], [4.813, 3.387, 20.464], [4.784, 0.458, 16.614], [6.548, 3.232, 14.024], [8.76, 3.46, 15.93], [5.802, 3.49, 11.091]]}, "structure_after_r2SCAN": {"cell_angstrom": [10.5, 10.5, 30.0], "elements": "O O O Si O O Si Si O O O O O O Si O O Si Si O O O Si O O Si Si Si Si O O O Si Si O O O O O O O O O Si O Si O O O O O O Si Si Si O Si O Si O Si O O Si O Si Si O O O O O O O Hf Hf O O O Hf O O O Hf O Hf Hf O O O O Hf O Hf O O Hf O Hf O Hf O O Hf O Hf O O O O O O Hf O O O O Hf Hf Hf O O O O O Hf O Hf O O O Hf Hf Hf O O Hf O Hf O O O O O Dy O Nb O Nb Nb O O O O O O Nb O O O O Dy O O Dy O O Dy", "tags": "010101000100110001111001111100000010100001110011001100111000000011110011212111122111122221111111211112222122122221112211222111121211211221221121111111111111111111111111", "positions_angstrom": [[1.491, 1.993, 9.018], [2.097, 4.293, 10.284], [9.067, 2.102, 5.512], [4.747, 9.038, 12.097], [9.126, 8.83, 7.67], [2.007, 5.616, 12.511], [10.117, 4.784, 8.394], [3.852, 3.66, 6.681], [1.049, 8.034, 7.736], [4.623, 8.604, 10.548], [8.272, 7.332, 5.669], [5.706, 0.946, 8.239], [7.131, 2.157, 9.935], [0.341, 10.133, 9.112], [5.2, 6.271, 7.296], [8.322, 10.027, 5.474], [3.523, 3.583, 8.241], [1.044, 0.767, 9.972], [5.366, 2.106, 14.012], [9.17, 3.473, 12.101], [8.668, 8.856, 11.93], [2.605, 4.09, 5.769], [10.39, 8.672, 8.672], [2.319, 0.246, 10.761], [9.473, 6.202, 11.988], [9.561, 1.899, 12.164], [7.609, 10.034, 11.616], [8.903, 4.831, 11.194], [1.323, 4.971, 6.143], [8.034, 4.657, 5.866], [4.728, 7.453, 6.29], [4.507, 6.543, 8.743], [7.152, 0.854, 8.99], [3.943, 8.838, 6.586], [2.629, 6.974, 10.302], [4.949, 4.838, 6.591], [9.944, 4.712, 9.965], [9.481, 3.463, 7.69], [6.614, 1.457, 5.793], [8.233, 0.871, 7.771], [0.058, 4.29, 5.404], [7.449, 10.106, 10.01], [2.301, 1.969, 12.671], [3.762, 7.807, 9.426], [1.112, 4.947, 7.771], [1.286, 8.006, 6.124], [10.384, 1.31, 10.971], [3.776, 2.232, 10.427], [4.82, 10.1, 6.159], [6.773, 6.34, 7.557], [7.367, 5.004, 10.959], [10.098, 7.78, 9.98], [9.26, 3.594, 6.073], [5.319, 1.043, 6.649], [2.684, 3.019, 9.48], [4.356, 5.081, 11.365], [3.368, 1.186, 11.749], [9.29, 6.03, 7.754], [9.034, 8.709, 6.045], [0.013, 8.662, 5.396], [8.076, 6.075, 6.673], [2.578, 8.879, 5.735], [1.52, 6.485, 5.646], [8.101, 0.973, 6.148], [6.269, 9.549, 12.346], [2.866, 5.503, 11.062], [9.75, 7.755, 11.538], [4.387, 7.8, 13.115], [3.565, 8.89, 8.165], [4.25, 2.17, 6.253], [3.806, 10.253, 12.537], [8.163, 0.947, 12.352], [7.031, 5.434, 23.733], [9.83, 4.346, 19.603], [4.319, 5.671, 23.833], [8.155, 5.746, 19.646], [6.656, 9.731, 17.469], [6.272, 0.949, 14.795], [7.419, 3.942, 20.579], [4.435, 1.768, 23.872], [8.343, 0.319, 23.875], [4.254, 8.601, 16.01], [5.232, 1.953, 18.198], [9.539, 8.661, 20.189], [2.782, 0.911, 20.241], [7.1, 7.361, 23.046], [1.536, 3.627, 22.264], [5.397, 7.384, 24.266], [0.116, 3.551, 23.852], [6.41, 0.305, 20.29], [1.969, 8.424, 18.143], [3.404, 2.504, 19.265], [10.149, 6.919, 19.617], [2.904, 9.299, 19.718], [8.493, 1.357, 21.442], [0.296, 5.237, 21.848], [9.693, 9.141, 23.668], [6.15, 5.841, 19.299], [6.562, 2.228, 19.588], [0.655, 10.036, 20.432], [9.982, 1.263, 19.791], [8.159, 8.119, 24.439], [8.446, 6.244, 21.902], [9.309, 5.171, 23.426], [5.826, 2.018, 22.439], [8.166, 1.985, 14.6], [2.849, 2.177, 22.79], [5.029, 5.458, 22.018], [4.262, 10.028, 18.538], [2.464, 5.083, 23.27], [3.113, 0.06, 24.032], [8.618, 9.074, 21.957], [6.521, 3.939, 22.284], [10.098, 5.93, 14.583], [3.31, 9.41, 21.75], [2.123, 3.803, 20.346], [10.392, 6.831, 23.912], [4.308, 8.998, 23.502], [8.643, 9.505, 16.887], [6.033, 9.119, 19.219], [4.766, 3.718, 24.347], [5.627, 0.078, 23.992], [8.154, 3.358, 23.331], [4.087, 2.155, 15.003], [4.485, 7.876, 19.786], [1.071, 5.427, 19.503], [8.666, 0.601, 15.825], [9.52, 1.863, 23.209], [0.184, 9.26, 16.228], [0.341, 0.413, 23.82], [3.791, 5.566, 15.746], [9.582, 3.548, 17.677], [6.963, 0.178, 22.366], [4.379, 5.856, 19.977], [8.436, 7.723, 16.292], [3.012, 7.411, 23.728], [1.822, 0.281, 22.299], [7.713, 7.941, 19.614], [1.428, 6.888, 22.521], [5.933, 8.832, 22.099], [0.449, 1.915, 21.646], [2.272, 6.741, 20.68], [0.97, 8.857, 22.635], [6.212, 6.637, 14.97], [1.818, 1.861, 14.619], [10.082, 1.767, 13.708], [4.514, 7.151, 14.894], [8.311, 5.191, 17.736], [0.946, 6.632, 13.642], [1.929, 8.914, 16.339], [0.429, 2.128, 18.374], [3.095, 5.326, 18.528], [2.88, 2.845, 17.338], [2.549, 0.126, 15.986], [0.494, 8.096, 12.563], [0.76, 4.945, 17.512], [2.487, 4.508, 16.628], [8.339, 2.19, 18.681], [4.915, 1.901, 12.466], [1.563, 3.948, 15.175], [2.072, 7.474, 14.966], [8.141, 5.79, 15.592], [9.23, 10.063, 18.811], [4.882, 3.423, 20.28], [4.832, 0.412, 16.477], [6.562, 3.227, 13.881], [8.778, 3.451, 15.814], [5.836, 3.488, 11.089]]}, "notes_on_the_results": {"known_limit": "Where our DFT code holds a lanthanide's 4f shell in the core, it uses pslibrary's PAW files with an added f projector. That projector was set by agreement with VASP, so a repeat in VASP isn't wholly independent. "}, "run_times": ["melt and quench of 2 cells with the learned potential PET-MAD, 64 runs (168 atoms): 1,987 to 5,715 s each on 4 vCPUs (AMD EPYC, Intel Xeon).", "r²SCAN relaxation in our DFT code, 127 runs (168 atoms): 121 to 622 s each on 16 vCPUs (AMD EPYC, Intel Xeon).", "HSE06 single point in our DFT code, 4 runs (168 atoms): 424 to 1,151 s each on 16 vCPUs (AMD EPYC, Intel Xeon)."]}